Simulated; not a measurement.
{"formula": "Cu8Au2Si", "space_group": "C2/m", "property": "orbital make-up of the electronic states", "method": {"name": "r²SCAN, with Löwdin's projections of the states", "program": "our DFT code", "known_error": "In our tests on 61 crystals, our DFT code and VASP agreed within 0.05 eV on a centre and 1 point on a share nine times in ten, but another choice of orbitals often changes a share by 10 to 60% of itself, and typically moves a centre by 0.1 eV, or by 0.3 for an early metal's d and 0.7 for a metal's p."}, "notes": ["Our DFT code projects the states on free atoms' orbitals, made orthogonal by Löwdin's method, and our own script averages over energy, so counts and shares are approximate.", "A shell's centre is the mean energy of the middle 80% of its filled states, over all its element's atoms, and its marks are the means around their 10% and 90% points. Its count includes its share of the bonds, so a formally empty shell has one too.", "Energies are from the Fermi level, and states are counted down to −12 eV, or −17 for Si 3p. A shell may have gaps between its marks, so its centre is a mean and needn't be a level. Weight in a distant band can pull a mark far out, and the centre too.", "Densities of states are of both spins, and are converged to about 5%, except beside narrow peaks and in dips. Those at the Fermi level are averaged over about 0.1 eV, so beside a steep edge they take in its tail.", "These states are calculated without spin–orbit coupling, which would split Au 5d."], "caution": "Some of these results are doubtful; see the notes after them.", "structure": {"cell": {"a": 13.297, "b": 3.739, "c": 5.863, "beta": 106.36}, "sites": [["Cu", "4i", 0.0836, 0, 0.4359], ["Cu", "4i", 0.17, 0, 0.9056], ["Cu", "4i", 0.368, 0, 0.8352], ["Cu", "4i", 0.4622, 0, 0.2719], ["Au", "4i", 0.2796, 0, 0.353], ["Si", "2a", 0, 0, 0]], "relaxed_in": "r²SCAN", "starting_structure": "a calculated one from the Alexandria database"}, "values": {"filled_shells": {"Cu 3d": {"electrons_per_atom": 9.8, "centre_eV": -3.09, "lower_mark_eV": -4.8, "upper_mark_eV": -2.0}, "Au 5d": {"electrons_per_atom": 9.7, "centre_eV": -5.05, "lower_mark_eV": -6.6, "upper_mark_eV": -2.4}, "Si 3p": {"electrons_per_atom": 3.4, "centre_eV": -4.48, "lower_mark_eV": -7.4, "upper_mark_eV": -0.6}}, "states_at_the_fermi_level_per_eV_per_atom": 0.31, "mean_states_per_eV_per_atom_in_ranges_from_the_fermi_level": {"−1.5 to 0 eV": 0.36, "−0.3 to 0 eV": 0.32, "0 to 0.3 eV": 0.29, "0 to 1.5 eV": 0.26}, "shares_at_the_fermi_level_percent": {"Cu 3d": 26, "Si 3p": 16, "Au 5d": 5, "the rest": 52}, "states_at_the_fermi_level_per_eV_per_atom_of_its_element": {"Cu 3d": 0.11, "Au 5d": 0.087, "Si 3p": 0.55}}, "ground_state": {"method": "r²SCAN", "program": "our DFT code", "energy_above_hull_meV_per_atom": 32, "magnetic_order": "none"}, "notes_on_the_results": {"notes": ["Within 1.5 eV of the Fermi level the density of states, per eV and atom and averaged over about 0.1 eV, is highest (0.43) at the lower end of that range. Within 1.5 eV of the Fermi level it is lowest (0.20) at the upper end of that range.", "The rest of the states lies in shells that aren't named, such as most elements' outer s, or in no orbital, as between the atoms. At the Fermi level it is so large that the named shells are a poor description. Most metals' empty p shells aren't projected on, so their neighbours' counts and shares take in part of that weight."]}, "run_times": {"this_property": ["Our DFT code, r²SCAN single point with density of states (11 atoms, 700 k-points, 3,888-point k-mesh for the density of states): 80 s on 16 vCPUs (AMD EPYC)."]}}